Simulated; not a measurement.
{"formula": "VMnIr2", "space_group": "Pmm2", "property": "plasma frequency and Fermi velocity", "method": {"name": "r²SCAN", "program": "The DFT code and BoltzTraP2 26.3.1", "known_error": "In our tests on 28 metals, its plasma frequencies missed the measured ones by 13% in the median and were mostly too high, most of all in the magnets Fe and FeSn, at 1.7 and 2.6 times the measured."}, "notes": ["BoltzTraP2 interpolated the bands from 2197 irreducible k-points. The sums over the Fermi surface are at 300 K, without spin–orbit coupling. The plasma frequency is Drude's, unscreened. All electrons are taken to have one mean free path λ, which isn't calculated. Correlations that make electrons heavier are left out.", "These are the figures of the magnetic order that is given, and can change much with that order.", "The remaining notes are on the crystal's structure and ground state.", "r²SCAN can give a metal moments that are too large, or that the real one lacks, and can choose the wrong order."], "values": {"plasma_frequency_eV": 3.17, "rms_fermi_velocity_1e5_m_per_s": 2.88, "resistivity_times_mean_free_path_1e-16_ohm_m2": 15.5, "lowest_plasma_frequency_eV": 2.2, "highest_plasma_frequency_eV": 3.81, "resistivity_times_mean_free_path_along_best_axis_1e-16_ohm_m2": 10.4, "resistivity_times_mean_free_path_along_worst_axis_1e-16_ohm_m2": 32.8}, "structure": {"cell": {"a": 2.737, "b": 4.335, "c": 4.58}, "sites": [["V", "1a", 0, 0, 0], ["Mn", "1b", 0, 0.5, 0.3617], ["Ir", "1c", 0.5, 0, 0.4839], ["Ir", "1d", 0.5, 0.5, 0.8602]], "relaxed_in": "r²SCAN", "starting_structure": "a calculated one from the Open Quantum Materials Database"}, "ground_state": {"method": "r²SCAN", "program": "dft", "energy_above_hull_meV_per_atom": 70, "magnetic_order": "antiferromagnetic"}, "notes_on_the_results": {"notes": ["The plasma frequency is 3.81 eV along a, 3.30 along c and 2.20 along b, with a root mean square of 3.17. On their own k-mesh, these sums have 0.63 states per eV and atom at the Fermi level.", "The resistivity times λ is 10.4 × 10⁻¹⁶ Ω m² along a, 15.0 along c and 32.8 along b, with a harmonic mean of 15.5."]}, "run_times": {"this_property": ["r²SCAN single point with band energies, 11 runs (8 atoms, 2,048 k-points, spin-polarised): from 57 s (bands at 125 k-points) to 2.5 min (bands at 549 k-points) on 16 vCPUs (Intel Xeon), summing to 19 min.", "BoltzTraP2, band interpolation and Boltzmann transport, 4 runs (8 atoms, 16 bands): from 4 s (125 irreducible k-points) to 27 s (2,197 irreducible k-points) on 4 vCPUs (AMD EPYC), summing to 43 s.", "Together these used 5.0 vCPU-hours."]}}